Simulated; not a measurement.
{"formula": "Ag8MnSe6", "space_group": "Pmn2_1", "property": "orbital make-up of the electronic states", "method": {"name": "r²SCAN, with Löwdin's projections of the states", "program": "our DFT code", "known_error": "In our tests on 61 crystals, our DFT code and VASP agreed within 0.05 eV on a centre and 1 point on a share nine times in ten, but another choice of orbitals often changes a share by 10 to 60% of itself, and typically moves a centre by 0.1 eV, or by 0.3 for an early metal's d and 0.7 for a metal's p."}, "notes": ["Our DFT code projects the states on free atoms' orbitals, made orthogonal by Löwdin's method, and our own script averages over energy, so counts and shares are approximate.", "A shell's centre is the mean energy of the middle 80% of its filled states, over all its element's atoms, and its marks are the means around their 10% and 90% points. Its count includes its share of the bonds, so a formally empty shell has one too.", "Energies are from the Fermi level, and states are counted down to −12 eV, or −17 for Se 4p. A shell may have gaps between its marks, so its centre is a mean and needn't be a level. Weight in a distant band can pull a mark far out, and the centre too.", "Densities of states are of both spins, and are converged to about 5%, except beside narrow peaks and in dips. Those at the Fermi level are averaged over about 0.1 eV, so beside a steep edge they take in its tail.", "The rest of the states lies in shells that aren't named, such as most elements' outer s, or in no orbital, as between the atoms. Most metals' empty p shells aren't projected on, so their neighbours' counts and shares take in part of that weight.", "These states are calculated without spin–orbit coupling, which would split Se 4p.", "The remaining notes are on the crystal's structure and ground state.", "r²SCAN can give a metal moments that are too large, or that the real one lacks, and can choose the wrong order."], "structure": {"cell": {"a": 7.894, "b": 7.754, "c": 10.898}, "sites": [["Ag", "2a", 0, 0.1388, 0], ["Ag", "2a", 0, 0.1816, 0.4449], ["Ag", "4b", 0.1893, 0.0107, 0.2464], ["Ag", "4b", 0.2017, 0.6321, 0.8446], ["Ag", "4b", 0.2478, 0.6642, 0.1183], ["Mn", "2a", 0, 0.7746, 0.4857], ["Se", "2a", 0, 0.2971, 0.2232], ["Se", "2a", 0, 0.5478, 0.6371], ["Se", "2a", 0, 0.7971, 1.0004], ["Se", "2a", 0, 0.999, 0.637], ["Se", "4b", 0.2498, 0.7226, 0.3698]], "relaxed_in": "r²SCAN", "starting_structure": "a calculated one from the Alexandria database"}, "values": {"filled_shells": {"Ag 4d": {"electrons_per_atom": 9.8, "centre_eV": -3.9, "lower_mark_eV": -5.1, "upper_mark_eV": -2.4}, "Mn 3d": {"electrons_per_atom": 5.4, "centre_eV": -3.01, "lower_mark_eV": -4.5, "upper_mark_eV": -1.1}, "Se 4p": {"electrons_per_atom": 4.8, "centre_eV": -2.96, "lower_mark_eV": -5.4, "upper_mark_eV": -0.6}}, "states_at_the_fermi_level_per_eV_per_atom": 0.14, "mean_states_per_eV_per_atom_in_ranges_from_the_fermi_level": {"−1.5 to 0 eV": 0.6, "−0.3 to 0 eV": 0.27, "0 to 0.3 eV": 0.21, "0 to 1.5 eV": 0.099}, "shares_at_the_fermi_level_percent": {"Se 4p": 65, "Ag 4d": 17, "Mn 3d": 12, "the rest": 7}, "states_at_the_fermi_level_per_eV_per_atom_of_its_element": {"Ag 4d": 0.045, "Mn 3d": 0.26, "Se 4p": 0.23}}, "ground_state": {"method": "r²SCAN", "program": "our DFT code", "energy_above_hull_meV_per_atom": 32, "magnetic_order": "ferromagnetic"}, "notes_on_the_results": {"notes": ["Within 1.5 eV of the Fermi level the density of states, per eV and atom and averaged over about 0.1 eV, is highest (0.75) at −1.40 eV. Within 1.5 eV of the Fermi level it is lowest (0.002) at +0.80 eV."]}, "run_times": {"this_property": ["Our DFT code, r²SCAN single point with density of states (30 atoms, 100 k-points, 486-point k-mesh for the density of states, spin-polarised): 29 min on 16 vCPUs (Intel Xeon)."]}}